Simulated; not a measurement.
{"formula": "Cs6GaSb3", "space_group": "P2_1/m", "property": "vacancy", "of": {"defect": "Cs vacancy", "site": ["Cs", "2e", 0.7406, 0.25, 0.2162], "charge": 0}, "method": {"name": "r²SCAN+rVV10 supercell, relaxed in a fixed cell", "program": "dft", "known_error": "In 25 pure metals the vacancy's energy was 0.3 eV from the measured one on average and up to 1.1 eV off, and five vacancies other than O's in compounds with a gap were 0.2 to 1.1 eV too low; no alloy or metallic compound was checked, and of magnetic compounds only two oxides, whose O vacancies were 0.3 and 0.9 eV too high."}, "notes": ["It is in a supercell of 60 atoms that repeats every 10.8 Å.", "In the compound the chemical potential of Cs is at most its element's, and wherever it is lower, the vacancy costs less by as much.", "This functional tends to spread holes that may really be localised, with a distortion and a deep level, and no starting structure was made to localise a single one.", "Only the neutral defect was calculated, though in a crystal with a gap a charged one may cost less.", "An element's sites are numbered in the order in which the structure lists them.", "The values leave out spin–orbit coupling.", "The remaining notes are on the crystal's structure and ground state.", "Without spin–orbit coupling, a narrow gap in r²SCAN+rVV10 of a compound of Sb, Te, Hg or Tl can be too wide as well as too narrow."], "structure": {"cell": {"a": 10.785, "b": 6.456, "c": 12.675, "beta": 101.21}, "sites": [["Cs", "2e", 0.0437, 0.25, 0.0789], ["Cs", "2e", 0.0522, 0.25, 0.4455], ["Cs", "2e", 0.3692, 0.25, 0.9811], ["Cs", "2e", 0.378, 0.25, 0.3253], ["Cs", "2e", 0.4018, 0.25, 0.6343], ["Cs", "2e", 0.7406, 0.25, 0.2162], ["Ga", "2e", 0.8249, 0.25, 0.7206], ["Sb", "2e", 0.0714, 0.25, 0.7675], ["Sb", "2e", 0.6901, 0.25, 0.876], ["Sb", "2e", 0.7127, 0.25, 0.5178]], "relaxed_in": "r²SCAN+rVV10", "starting_structure": "a measured one from the Crystallography Open Database"}, "values": {"formation_energy_with_its_atom_put_in_its_element_eV": 1.32, "the_same_with_no_atom_moved_eV": 1.6, "element_as": "bcc Cs (space group Im-3m)", "change_of_net_moment_muB": 0.9}, "ground_state": {"method": "r²SCAN+rVV10", "program": "dft", "energy_above_hull_meV_per_atom": 0, "magnetic_order": "none"}, "notes_on_the_results": {"notes": ["Of the sites that DFT relaxed, the cheapest is Cs6.", "Relaxing moves the nearest atoms: 4 Sb by 0.10 Å outwards on average; 8 Cs by 0.02 to 0.42 Å inwards.", "The crystal's gap in r²SCAN+rVV10 is 1.00 eV, and the vacancy leaves 1.0 holes in the valence band or near it.", "A learned potential (PET-OMat) gave DFT its first guesses, and found no other low minimum by pushing the atoms around this vacancy. From the undistorted crystal, DFT reached the same energy. Also relaxed: Cs3, 0.03 eV higher (its largest move is Cs's 0.41 Å); Cs4, 0.21 eV higher (its largest move is Sb's 0.40 Å); Cs1, 0.28 eV higher (its largest move is Cs's 0.79 Å); Cs5, 0.30 eV higher; Cs2, 0.38 eV higher."]}, "run_times": {"this_property": ["The learned potential PET-OMat, relaxations of a supercell with a vacancy (59 atoms, 6 defect positions): 50 s on 16 vCPUs (AMD EPYC).", "r²SCAN+rVV10 relaxation in a fixed cell, 22 runs (3 k-points): from 28 s (60 atoms, 4 steps) to 2.0 min (59 atoms, spin-polarised, 9 steps) on 16 vCPUs (AMD EPYC), summing to 21 min.", "r²SCAN+rVV10 single point, 33 runs: from 9 s (20 atoms, 24 k-points) to 80 s (59 atoms, 8 k-points, spin-polarised) on 16 vCPUs (AMD EPYC), summing to 22 min.", "r²SCAN+rVV10 single point (20 atoms, 9 k-points): 16 s on 4 vCPUs (AMD EPYC).", "Together these used 12 vCPU-hours.", "Its runs, timed or not, include those on the perfect crystal, but not any shared ones behind its element's energy."]}}